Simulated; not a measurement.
{"molecule": "BiF5", "what": "The cross section and rate for the ionisation of bismuth pentafluoride by electrons, with its polarisability, in the gas", "formula": "BiF5", "about": "Each species is calculated as one molecule in vacuum, in its lowest form found. Molecules are chosen to fill series, and some have never been made.", "series": ["The ions of MF5, in the gas", "The ions of BiFₙ, in the gas"], "method": {"structure": "The lowest form found of the neutral, a singlet, from starts that the learned potential OrbMol-v2 proposed. It was relaxed in ωB97X-D3(BJ), in PySCF.", "cross_section": "The binary-encounter-Bethe (BEB) model of Kim and Rudd (Phys. Rev. A 50, 3954), a formula with no fitted constant, on the binding and kinetic energies of Hartree–Fock orbitals from PySCF 2.15.1. Those are in def2-TZVP. The level with the largest share (93%) of the orbital that ωB97X-D3(BJ)'s ion lacks is moved to ωB97M-V's vertical ionisation energy, as is any that lies above that, and the others keep Hartree–Fock's energies, which are often too deep. The rates depend strongly on those levels, so they're rougher than the peak. It's the total over all the ions that a collision gives, but leaves out excitation followed by autoionisation. Orbitals of like energies are listed together. Atoms beyond Ne have that basis uncontracted, and SBKJC core potentials, after Huo and Kim (Chem. Phys. Lett. 319, 576). Ionisation from those cores is left out.", "on_G₀W₀'s_levels": "The same sum, on ωB97X-D3(BJ)'s orbitals in that basis, with their binding energies from PySCF's G₀W₀ (density-fitted, by analytic continuation), and with no level moved. Each estimates a band of the photoelectron spectrum, without spin–orbit coupling, though beyond about 20 eV a real band often breaks up into satellites. Levels that DFT puts deeper than 40 eV only keep DFT's energies, and are marked so. A level's make-up is Löwdin's, in the free atoms' orbitals.", "dipole_and_polarisability": "ωB97M-V without its VV10 term, in PySCF, with all electrons in x2c-TZVPPall and diffuse functions. The polarisability is the electronic part alone, from the dipole in small static fields."}, "checks_against_measurements": ["On 13 measured peak cross sections of main-group molecules (etchants, CO2 and halides of Si, Ga, Ge and Sn), BEB on Hartree–Fock's levels is off by a mean of 1.54 Å² (20.6%), and it misses the limits that were set beforehand (20% in values, 50% in their differences, and 85% of those with the right sign). Its mean signed error is -9.8%, and its largest is 3.71 Å². Its differences between related molecules are 38% off, and 10 of the 11 that are clearly not zero have the right sign. On those 13, BEB on G₀W₀'s levels is off by 22.7%, and misses the limits too. On 7 more (alcohols, oxides of nitrogen and C2H2), which are too few to judge, the two are off by 12.5% and 20.6%, or 16.1% and 19.5% with a rough value for SiMe4.", "The rates, and the cross sections away from the peak, aren't checked.", "On 240 measured photoelectron bands up to 20 eV, of 50 small closed-shell molecules with no metal (matched in order), G₀W₀ is off by a mean of 0.24 eV (1.6%) and at most 1.0 eV, which passes the limit of 3% that was set beforehand. On 58 measured first bands of closed shells, many with heavy atoms, G₀W₀ is off by a mean of 0.15 eV (1.3%) and at most 0.5 eV, which passes the limit of 3% that was set beforehand. Radicals' aren't checked.", "On 16 measured polarisabilities (of hydrides, halides, three metallocenes and OsO4), ωB97M-V is off by a mean of 0.31 Å³ (3.6%), which passes the limit of 6% that was set beforehand, as do its trends. It had no case like this one, so this counts as unchecked."], "doubts": ["Some of these results are doubtful; see the notes after them."], "vertical_ionisation_energy_eV": {"ωB97M-V": 15.02, "PBE0-D3(BJ)": 14.6, "r²SCAN-D4": 13.93, "B2GP-PLYP-D3(BJ)": 15.13, "CCSD(T)": 15.25}, "Hartree–Fock_orbitals_[binding_eV,kinetic_eV,electrons]": [[17.1, 85.0, 2, "moved to the ionisation energy"], [18.3, 86.1, 10], [18.8, 84.1, 6], [19.4, 80.7, 4], [20.2, 71.6, 6], [24.7, 52.1, 2], [43.5, 105.8, 8], [44.5, 97.1, 2], [716.8, 1013.5, 10]], "BEB_cross_section_Å²": {"20 eV": 0.354, "30 eV": 2.64, "50 eV": 5.39, "70 eV": 6.68, "100 eV": 7.37, "200 eV": 6.97, "500 eV": 4.71, "1000 eV": 3.02}, "its_peak": {"eV": 122, "Å²": 7.47}, "BEB_rate_coefficient_for_Maxwellian_electrons_m³_per_s": {"kT = 2 eV": {"value": 6.3e-18, "with_the_methods'_highest_and_lowest_ionisation_energies": [5.9e-18, 8.7e-18]}, "kT = 3 eV": {"value": 1.5e-16, "with_the_methods'_highest_and_lowest_ionisation_energies": [1.5e-16, 1.8e-16]}, "kT = 5 eV": {"value": 2.4e-15, "with_the_methods'_highest_and_lowest_ionisation_energies": [2.4e-15, 2.6e-15]}, "kT = 10 eV": {"value": 2.5e-14, "with_the_methods'_highest_and_lowest_ionisation_energies": [2.5e-14, 2.6e-14]}}, "on_G₀W₀'s_levels": {"G₀W₀_levels_[binding_eV,kinetic_eV,electrons,make-up]": [[15.5, 90.0, 6, "100% F 2p"], [16.0, 85.9, 10, "99% F 2p"], [16.3, 85.4, 2, "99% F 2p"], [16.6, 80.2, 4, "99% F 2p"], [17.9, 71.5, 6, "84% F 2p"], [22.4, 52.1, 2, "46% F 2p, 39% Bi 6s"], [37.0, 106.8, 8, "92% F 2s"], [38.1, 93.5, 2, "84% F 2s"], [674.9, 1012.9, 10, "100% F 1s", "DFT's"]], "BEB_cross_section_Å²": {"20 eV": 1.16, "30 eV": 3.99, "50 eV": 7.13, "70 eV": 8.49, "100 eV": 9.13, "200 eV": 8.4, "500 eV": 5.56, "1000 eV": 3.54}, "its_peak": {"eV": 112, "Å²": 9.17}, "BEB_rate_coefficient_for_Maxwellian_electrons_m³_per_s": {"kT = 2 eV": 1.8e-17, "kT = 3 eV": 3.5e-16, "kT = 5 eV": 4.4e-15, "kT = 10 eV": 3.7e-14}, "agreement": "Its first level, at 15.49 eV, is 3% above ωB97M-V's vertical ionisation energy without its spin–orbit shift. Its peak is 23% above that on Hartree–Fock's levels, and its rate at kT = 3 eV is 129% above theirs."}, "in_ωB97M-V": {"dipole_moment_D": 0.0, "mean_polarisability_Å³": 6.64}, "atoms_in_ωB97X-D3(BJ)_Å": "Bi 0.000 0.000 0.000; F 1.276 1.480 -0.068; F 1.090 -0.879 1.357; F -1.276 -1.479 0.067; F 0.321 -0.359 -1.889; F -1.409 1.239 0.533", "notes_on_the_results": {"doubts": ["In r²SCAN-D4, BiF5⁺ at the neutral's structure slid away from the electronic state that it started in."]}, "run_times": ["ωB97X-D3(BJ) relaxations of a neutral species, with its vibrations, and its single points in four functionals and with spin–orbit coupling, and its ions at that structure, its Hartree–Fock orbitals and its dipole in small fields, in PySCF (6 atoms): 430 s on 8 vCPUs (AMD EPYC).", "ωB97X-D3(BJ) single points of a neutral and its cation, with the neutral's Hartree–Fock orbitals and G0W0 levels, in PySCF (6 atoms): 51 s on 4 vCPUs (AMD EPYC)."]}